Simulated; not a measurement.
{"formula": "Al8SiO14", "space_group": "Pmc2_1", "property": "Pockels effect", "method": {"name": "r²SCAN perturbation theory for χ⁽²⁾, the Raman tensors, the Born charges and the vibrations at Γ, in a clamped cell at 0 K and at low optical frequency", "program": "The DFT code for χ⁽²⁾, the Raman tensors and the refractive indices for the vibrations, the Born charges and the clamped permittivity for the crystal's structure, with our own scripts for combining those by Veithen, Gonze and Ghosez's formula", "known_error": "In our tests on ten bulk crystals with gaps over 1.5 eV in r²SCAN, a main entry was typically 16% from the measured one and 0.6 to 1.3 times it, but three or four times off against films of AlN and GaN, and other entries were rougher."}, "notes": ["r is in Voigt's notation, with x, y and z along a, b and c. Symmetry gives the entries that aren't listed, and all change sign in the inverted crystal.", "Each largest value is over all polarisations of the light and directions of the field. The field's sense, which isn't given, is the one that makes r positive, and its parts' signs follow that.", "A field E changes the refractive index n by −n³rE/2.", "The remaining notes are on the crystal's structure and ground state.", "The gap in r²SCAN is typically 20 to 30% too narrow, by our tests."], "values": {"largest_r_pm_per_V": 0.18, "largest_n3r_pm_per_V": 0.78, "largest_n3r_over_the_permittivity_along_the_field_pm_per_V": 0.13, "of_the_largest_r": {"light_polarised": "along c", "field": "along c", "electrons_part_pm_per_V": 0.05, "ions_part_pm_per_V": 0.13, "clamped_permittivity_along_the_field": 6.04, "vibrations_that_give_most": [{"frequency_cm-1": 356, "part_pm_per_V": 0.22, "kinetic_energy": "52% on O and 45% on Al"}]}, "r_pm_per_V": {"r33": 0.18, "r51": -0.15, "r42": 0.09, "r23": -0.09, "r13": -0.06}, "electrons_parts_pm_per_V": {"r33": 0.05, "r51": -0.08, "r42": -0.09, "r23": -0.09, "r13": -0.08}, "ions_parts_pm_per_V": {"r33": 0.13, "r51": -0.06, "r42": 0.19, "r23": 0.0, "r13": 0.02}, "refractive_indices_for_light_polarised": {"along a": 1.649, "along b": 1.622, "along c": 1.622}}, "structure": {"cell": {"a": 2.938, "b": 7.688, "c": 22.99}, "sites": [["Al", "2a", 0, -0.003, 0], ["Al", "2a", 0, 0.0632, 0.1306], ["Al", "2a", 0, 0.1047, 0.7964], ["Al", "2a", 0, 0.4414, 0.6987], ["Al", "2a", 0, 0.4845, 0.825], ["Al", "2b", 0.5, 0.2684, 0.5858], ["Al", "2b", 0.5, 0.2302, 0.2442], ["Al", "2b", 0.5, 0.2459, 0.9108], ["Si", "2a", 0, 0.3737, 0.0292], ["O", "2a", 0, 0.1611, 0.8708], ["O", "2a", 0, 0.1587, 0.1964], ["O", "2a", 0, 0.2028, 0.5352], ["O", "2a", 0, 0.1802, 0.0597], ["O", "2a", 0, 0.3202, 0.7657], ["O", "2a", 0, 0.3447, 0.6295], ["O", "2a", 0, 0.3165, 0.2896], ["O", "2a", 0, 0.3426, 0.9605], ["O", "2b", 0.5, 0.0059, 0.2797], ["O", "2b", 0.5, 0.0523, 0.6199], ["O", "2b", 0.5, 0.0488, 0.964], ["O", "2b", 0.5, 0.4492, 0.8653], ["O", "2b", 0.5, 0.4409, 0.2008], ["O", "2b", 0.5, 0.4699, 0.0471]], "relaxed_in": "r²SCAN", "starting_structure": "a calculated one from the Materials Project"}, "ground_state": {"method": "r²SCAN", "program": "dft", "energy_above_hull_meV_per_atom": 104, "magnetic_order": "none"}, "notes_on_the_results": {"notes": ["The electrons' response keeps r²SCAN's own gap, which is about 4.1 eV on its k-mesh, though a mesh can miss the band edges. The cell is clamped, as above its acoustic resonances, so the part that a piezoelectric strain adds is left out.", "An assumed error of 0.06 eV/Å² in the force constants could change the largest r by about 0.03 pm/V.", "The product n³r is largest for about the same light and field as r.", "The ratio of n³r to the clamped permittivity along the field is largest for about the same light and field as r.", "The structure was relaxed with older ones. The vibrations and the Born charges have the older ones too."]}, "run_times": {"this_property": ["r²SCAN DFPT Γ-point phonons, permittivity and Born charges with their ground state (46 atoms, 24 k-points, further k-points of its own for the field's response): 3.2 min on 16 vCPUs (AMD EPYC).", "r²SCAN DFPT Raman tensors and χ⁽²⁾ with their ground state (46 atoms, 12 k-points, further k-points of its own for the field's response): 4.0 min on 16 vCPUs (Intel Xeon).", "Together these used 1.9 vCPU-hours."]}}